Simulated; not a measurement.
{"formula": "YScAu2Ge2", "space_group": "P3m1", "property": "relaxed structure and formation energy", "method": {"name": "r²SCAN", "program": "our DFT code", "known_error": "On alloys and other crystals with few anions or none in our tests, it missed measured formation enthalpies by 0.05 eV per atom and volumes by 1.5% on average. Its competing phases and elements may have used any of our builds. Put on one zero, their energies agreed within 0.13 meV per atom in nine of ten, but about one magnetic run in fifty ended in another state."}, "notes": ["A learned potential took the relaxation's first steps, and DFT finished it. No distortion of lower symmetry was looked for, except any that an order of spins or orbitals brings, so the crystal may be unstable against one.", "The values with spin–orbit coupling rest on a further run, with no atom moved. All the others leave it out. In our tests on six compounds, our DFT code and VASP differed by 0.01 eV per atom on average in the coupling's effect on the formation energy.", "The hull is built from a list of measured and predicted phases of these elements, in the same method. Most of those were relaxed by a learned potential and then loosely by DFT, which in a few left the potential's cell as it was.", "In our tests the cohesive energies of 22 transition metals missed by 0.4 eV per atom on average, and a compound carries its elements' errors in proportion.", "The states at the Fermi level are averaged over about 0.1 eV.", "A label such as Au1 counts that element's sites, in the structure's order.", "The formation energy is relative to hcp Y (ferromagnetic in r²SCAN, unlike the real metal; the moments lower that metal by about 40 meV per Y atom), hcp Sc (ferromagnetic in r²SCAN, unlike the real metal; the moments lower that metal by about 40 meV per Sc atom), fcc Au and diamond Ge.", "Our list of phases has no other structure of this formula, so none was compared."], "structure": {"cell": {"a": 4.374, "c": 7.158}, "sites": [["Y", "1a", 0, 0, 0], ["Sc", "1a", 0, 0, 0.4989], ["Au", "1b", "1/3", "2/3", 0.3109], ["Au", "1c", "2/3", "1/3", 0.7742], ["Ge", "1b", "1/3", "2/3", 0.6958], ["Ge", "1c", "2/3", "1/3", 0.2142]], "relaxed_in": "r²SCAN", "before_relaxation": {"source": "a calculated one from the Open Quantum Materials Database", "space_group": "P3m1", "cell": {"a": 4.419, "c": 7.135}, "sites": [["Y", "1a", 0, 0, 0], ["Sc", "1a", 0, 0, 0.4991], ["Au", "1b", "1/3", "2/3", 0.3094], ["Au", "1c", "2/3", "1/3", 0.7786], ["Ge", "1b", "1/3", "2/3", 0.6954], ["Ge", "1c", "2/3", "1/3", 0.2142]]}}, "values": {"formation_energy_eV_per_atom": -0.849, "energy_above_hull_meV_per_atom": 3, "cohesive_energy_eV_per_atom": 4.64, "band_gap_eV": 0.0, "states_at_fermi_level_per_eV_per_atom": 0.14, "unenhanced_sommerfeld_coefficient_mJ_per_K2_per_mol_of_atoms": 0.33, "density_g_per_cm3": 9.42, "volume_Å3_per_atom": 19.77, "magnetic_order": "none", "formation_energy_with_spin_orbit_eV_per_atom": -0.873, "band_gap_with_spin_orbit_eV": 0.0, "states_at_fermi_level_with_spin_orbit_per_eV_per_atom": 0.15, "dimensions_of_bonding": 3, "is_polar": true, "nearest_neighbours_Å": {"Au–Ge": 2.59, "Sc–Au": 2.86, "Y–Ge": 2.95}, "neighbours": {"Y": "6 Ge (3 at 2.95 and 3 at 3.33 Å), 6 Au (3 at 3.00 and 3 at 3.37 Å) and 2 Sc at 3.57 and 3.59 Å", "Sc": "6 Au (3 at 2.86 and 3 at 3.20 Å), 6 Ge (3 at 2.89 and 3 at 3.25 Å) and 2 Y at 3.57 and 3.59 Å", "Au1": "4 Ge (3 at 2.62 and 1 at 2.75 Å), 3 Sc at 2.86 Å and 3 Y at 3.37 Å", "Au2": "4 Ge (3 at 2.59 and 1 at 3.15 Å), 3 Y at 3.00 Å and 3 Sc at 3.20 Å", "Ge1": "4 Au (3 at 2.59 and 1 at 2.75 Å), 3 Sc at 2.89 Å and 3 Y at 3.33 Å", "Ge2": "4 Au (3 at 2.62 and 1 at 3.15 Å), 3 Y at 2.95 Å and 3 Sc at 3.25 Å"}, "lowest_mixture_of_other_formulas": [{"formula": "ScAuGe", "space_group": "P6_3mc", "share_of_atoms": 0.5, "formation_energy_eV_per_atom": -0.786, "structure_is_from": "the Materials Project"}, {"formula": "YAuGe", "space_group": "P6_3mc", "share_of_atoms": 0.5, "formation_energy_eV_per_atom": -0.919, "structure_is_from": "the Materials Project"}], "energy_above_that_mixture_meV_per_atom": 3}, "notes_on_the_results": {"notes": ["No lower state came from starting with parallel spins.", "It has no gap, as the valence and conduction bands overlap, by at least 0.48 eV.", "With spin–orbit coupling it has no gap, as the valence and conduction bands overlap by at least 0.40 eV. Without it there is none, as they overlap by at least 0.48 eV. The two overlaps come from different k-points, so a change in them needn't all be the coupling's."]}, "run_times": {"relaxation_and_ground_state": ["The learned potential PET-MAD, first guess at the structure, which DFT may not use (6 atoms): 13 s on 4 vCPUs (AMD EPYC).", "Our DFT code, r²SCAN single point, 5 runs (6 atoms): from 8 s (320 k-points, light settings) to 17 s (320 k-points, spin-polarised, light settings) on 4 vCPUs (AMD EPYC), summing to 65 s.", "Our DFT code, r²SCAN relaxation (6 atoms, 450 k-points, 6 steps): 28 s on 4 vCPUs (AMD EPYC).", "Our DFT code, r²SCAN single point with band energies, 2 runs (6 atoms, 450 k-points): 14 s (bands at 34 k-points) and 28 s (bands at 237 k-points) on 4 vCPUs (AMD EPYC).", "Our DFT code, r²SCAN single point with band energies (6 atoms, 450 k-points, bands at 739 k-points): 23 s on 16 vCPUs (AMD EPYC).", "Our DFT code, r²SCAN single point with density of states (6 atoms, 196 k-points, 1,568-point k-mesh for the density of states): 12 s on 4 vCPUs (AMD EPYC).", "Our DFT code, r²SCAN+SOC single point with density of states (6 atoms, 196 k-points, 1,568-point k-mesh for the density of states): 18 s on 16 vCPUs (AMD EPYC).", "Our DFT code, r²SCAN+SOC single point with band energies (6 atoms, 196 k-points, bands at 11 k-points): 17 s on 4 vCPUs (AMD EPYC).", "Together these used 23 vCPU-minutes."]}}